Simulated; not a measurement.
{"formula": "NaSr2PuTe4", "space_group": "P2/m", "property": "magnetic ordering temperature, exchange couplings and magnons", "method": {"name": "r²SCAN+rVV10 fit to collinear orders' energies, with a classical Monte Carlo", "program": "The DFT code and UppASD 6.0.2", "known_error": "Our tests had too few crystals with such spins to give its error."}, "notes": ["The couplings are from the energies of collinear orders, with the relaxed crystal held. 20 runs were made, in cells of up to 32 atoms. The k-meshes have 24 to 48 points.", "The Curie–Weiss temperature is much rougher than an ordering temperature, and can have the wrong sign where couplings compete.", "With the same couplings, quantum spins S would have mean-field and Curie–Weiss temperatures (S + 1)/S times as large as these classical ones.", "The remaining notes are on the crystal's structure and ground state.", "A partly filled 5f shell has several states in r²SCAN, and a calculation can end in one that is up to 0.1 eV per atom above the lowest, with another gap and another ranking of the magnetic orders.", "With moments on an open 5f shell, the gap in r²SCAN+rVV10 was typically one to two thirds of HSE06's in our tests, both without spin–orbit coupling, which may narrow them.", "r²SCAN+rVV10 can choose the wrong magnetic order, or give one to a crystal that really has none."], "caution": "Some of these results are doubtful; see the notes after them.", "values": {"neel_temperature_K": null}, "structure": {"cell": {"a": 7.915, "b": 4.641, "c": 7.957, "beta": 109.08}, "sites": [["Na", "1a", 0, 0, 0], ["Sr", "1e", 0.5, 0.5, 0], ["Sr", "1g", 0.5, 0, 0.5], ["Pu", "1f", 0, 0.5, 0.5], ["Te", "2m", 0.2342, 0, 0.7413], ["Te", "2n", 0.2389, 0.5, 0.2536]], "relaxed_in": "r²SCAN+rVV10", "starting_structure": "a calculated one from the Alexandria database"}, "ground_state": {"method": "r²SCAN+rVV10", "program": "dft", "energy_above_hull_meV_per_atom": 34, "magnetic_order": "antiferromagnetic"}, "notes_on_the_results": {"notes": ["The fit is too poor for any of the figures below to be given as a value. Such a misfit comes from couplings of more than two spins, from orbitals that are filled differently in different orders, or from longer couplings than could be fitted.", "They are fitted to E = −Σ J e·e over pairs of unit vectors, so a positive J favours parallel spins. There are 7 couplings, out to 9.3 Å, which take in those of longer bonds. Of the couplings, 6 are too small to tell from none, and taken as none. The fit misses the energies by 5.3 meV per spin, where those energies span 26 meV per spin. The spins are Pu 5.0 μB, by the orders' net moments. Spin–orbit coupling is left out, and the functional describes the f moments of Pu badly, so what follows may be far from the truth.", "The chief couplings in meV, each with the first atom's number of such neighbours: Pu–Pu +8.6 (2 at 9.28 Å).", "All of one atom's couplings add up to: Pu +17.1 meV.", "In the model this order is stable against every small turn, so no spiral, canting or other order lies lower.", "In a classical Monte Carlo (UppASD) it orders at 1.4 K, against 66 K in mean field. Its couplings of over a twentieth of the strongest join the spins only into chains. The Monte Carlo's figure then rests on what little holds the order together, and on the shape of the sample that was simulated, so it isn't given as a value. Whether and where the real crystal orders would also depend on quantum fluctuations and on the anisotropy, which is left out. The Curie–Weiss temperature is +66 K for these classical spins.", "Magnons, by UppASD's linear spin-wave theory without anisotropy: their band is 14 meV wide, and the long waves depend too much on distant couplings to be settled.", "The remaining notes are on the crystal's structure and ground state.", "The ground state's moments on plutonium are the spins alone, without the orbital moments that spin–orbit coupling brings. The real moments on plutonium, and their order, may be quite different, or they may vanish."]}, "run_times": {"this_property": ["r²SCAN+rVV10 single point, 20 runs (spin-polarised): from 51 s (16 atoms, 40 k-points) to 14 min (32 atoms, 24 k-points) on 16 vCPUs, summing to 60 min.", "UppASD, classical Heisenberg Monte Carlo temperature scan with the model's ground state and spin waves (2 spins and 2 couplings per cell, supercells of some thousands of spins): 22 s on 16 vCPUs (AMD EPYC).", "Together these used 16 vCPU-hours."]}}